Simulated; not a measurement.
{"formula": "Co3Ga2Ge", "space_group": "Cmmm", "property": "magnetic moments under pressure", "method": {"name": "r²SCAN, from cells of slightly less and more volume with the shape and atoms relaxed, at 0 K", "program": "dft", "known_error": "In our tests of r²SCAN on three strongly magnetic metals, the net moment's fall with pressure was within 12% of the measured one in two of them, but three times too small in YFe₂, and in 29 crystals whose d ln m/d ln V was 1 or more, another meta-GGA found no magnetic order in half, and typically differed by a factor of two in the rest."}, "notes": ["The remaining notes are on the crystal's structure and ground state.", "r²SCAN puts the magnetic metals Cr, Fe and Co too low in energy beside many of their compounds, so one that has been made can seem unstable, most of all where that element is among its competing phases.", "r²SCAN can give a metal moments that are too large, or that the real one lacks, and can choose the wrong order."], "structure": {"cell": {"a": 4.045, "b": 12.151, "c": 2.857}, "sites": [["Co", "2a", 0, 0, 0], ["Co", "4i", 0, 0.3396, 0], ["Ga", "4j", 0, 0.1706, 0.5], ["Ge", "2c", 0.5, 0, 0.5]], "relaxed_in": "r²SCAN", "starting_structure": "a calculated one from the Alexandria database"}, "values": {"log_moment_slope_with_log_volume": 1.36, "hydrostatic_bulk_modulus_GPa": 186}, "ground_state": {"method": "r²SCAN", "program": "dft", "energy_above_hull_meV_per_atom": 56, "magnetic_order": "ferromagnetic"}, "notes_on_the_results": {"notes": ["With 2% less and more volume (steps of 0.02 in ln V), and the shape and atoms relaxed, in the same magnetic order, the pressure changes by +3.91 and −3.54 GPa, which is a bulk modulus of 186 GPa. Each 1% of volume changes a by 0.33%, b by 0.34% and c by 0.32%.", "The integral of the spin density's size, which is 0.44 μB per atom, changes by −2.63% when squeezed and by +2.80% when stretched, so d ln m/d ln V is 1.36. The net moment changes by −0.042 and +0.045 μB per formula unit."]}, "run_times": {"this_property": ["r²SCAN relaxation in a fixed cell, 8 runs (6 atoms, 1,188 k-points, spin-polarised): from 10 s (1 step) to 34 s (3 steps) on 16 vCPUs, summing to 2.2 min."]}}